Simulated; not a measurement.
{"formula": "YZrGe", "space_group": "P4/nmm", "property": "electric field gradients and quadrupole couplings", "method": {"name": "r²SCAN", "program": "dft", "known_error": "In our tests on 74 crystals, 83 quadrupole couplings of various elements lay typically 10% from the measured ones, and within 25% four times in five, though small ones can be far off."}, "notes": ["The gradients are for atoms at rest. Vzz is the tensor's principal value of largest size. A coupling is the size of eQVzz/h, for the isotope's tabulated quadrupole moment Q (Stone, IAEA, INDC(NDS)-0833, 2021)."], "caution": "Some of these results are doubtful; see the notes after them.", "structure": {"origin_choice": 2, "cell": {"a": 4.194, "c": 7.919}, "sites": [["Y", "2c", 0.25, 0.25, 0.3472], ["Zr", "2a", 0.75, 0.25, 0], ["Ge", "2c", 0.25, 0.25, 0.737]], "relaxed_in": "r²SCAN", "starting_structure": "a calculated one from the Alexandria database"}, "values": {"sites": {"Y": {"Vzz_1e21_V_per_m2": -4.41, "asymmetry": 0.0}, "Zr": {"Vzz_1e21_V_per_m2": -2.42, "asymmetry": 0.0, "isotope": "91Zr", "quadrupole_coupling_size_MHz": 10.3, "highest_NQR_line_MHz": 3.08}, "Ge": {"Vzz_1e21_V_per_m2": -0.25, "asymmetry": 0.0, "Vzz_axis": "along c (towards a neighbouring Y)", "isotope": "73Ge", "quadrupole_coupling_size_MHz": 1.17, "highest_NQR_line_MHz": 0.196}}}, "ground_state": {"method": "r²SCAN", "program": "dft", "energy_above_hull_meV_per_atom": 9, "magnetic_order": "none"}, "notes_on_the_results": {"notes": ["At Ge, a coarser mesh of k-points changes the gradient by 7%.", "By Löwdin's projections, Ge's p orbital along the axis of Vzz holds 1.16 electrons, and the two across it 1.12 each on average. These counts move charge from anions to cations, so they compare only between sites with like neighbours, and to about 0.03 electron. In our tests an imbalance of under 0.2 electron followed the gradient poorly.", "At Y and Zr, a coarser mesh of k-points may change the gradient by up to a quarter, or by 0.04 × 10²¹ V/m² where it is small."]}, "run_times": {"this_property": ["r²SCAN single point with electric field gradients (6 atoms, 2,744 k-points): 12 s on 16 vCPUs (AMD EPYC).", "r²SCAN single point with electric field gradients (6 atoms, 1,296 k-points): 22 s on 4 vCPUs (AMD EPYC).", "r²SCAN single point (6 atoms, 648 k-points): 18 s on 4 vCPUs (AMD EPYC).", "Together these used 5.9 vCPU-minutes."]}}